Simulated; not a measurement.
{"formula": "La6Se5S", "space_group": "C2/m", "property": "Bader charges", "method": {"name": "r²SCAN+rVV10, with Bader's analysis of the density", "program": "our DFT code", "known_error": "In our tests on over 100 crystals, our DFT code's and VASP's mean charges of an element differed by 0.01 e in the median, and by about 0.3 e at most, in perchlorates, where our DFT code's match a calculation with all the electrons."}, "notes": ["A Bader charge is not an oxidation state: in a salt it's usually smaller, and in an alloy it also counts how the atoms share the space.", "Our own script averages the atoms' charges, and gives any maximum of the density on a bond between two like atoms of a non-metal or metalloid to those atoms.", "Electrons between the atoms, as in an electride, count as an atom's unless the density has a maximum there."], "structure": {"cell": {"a": 7.409, "b": 12.82, "c": 7.403, "beta": 109.49}, "sites": [["La", "4i", 0.2568, 0, 0.7433], ["La", "8j", 0.2423, 0.3379, 0.7412], ["Se", "2a", 0, 0, 0], ["Se", "4g", 0, 0.3298, 0], ["Se", "4h", 0, 0.1662, 0.5], ["S", "2d", 0, 0.5, 0.5]], "relaxed_in": "r²SCAN+rVV10", "starting_structure": "a calculated one from the Alexandria database"}, "values": {"mean_charges_e": {"La": 1.54, "Se": -1.52, "S": -1.65}, "mean_basin_volumes_Å3": {"La": 23.4, "Se": 32.5, "S": 28.6}}, "ground_state": {"method": "r²SCAN+rVV10", "program": "our DFT code", "energy_above_hull_meV_per_atom": 3, "magnetic_order": "none"}, "run_times": {"this_property": ["Our DFT code, r²SCAN+rVV10 single point with Bader charges (12 atoms, 288 k-points): 26 s on 16 vCPUs (AMD EPYC)."]}}